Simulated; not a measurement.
{"formula": "Ti3Pt4Sb4", "space_group": "I-42m", "property": "infrared spectrum", "method": {"name": "r²SCAN, from the harmonic vibrations at Γ and the Born charges", "program": "dft", "known_error": "In our tests of r²SCAN on 200 measured infrared and Raman lines of 41 crystals, half of the frequencies were within 1.6% and nine in ten within 7%, soft ones worst, but no intensity was compared with a measurement."}, "notes": ["By symmetry, the optical modes are 3A1 + 2B1, seen in Raman spectra alone; 5B2 + 9E, seen in both Raman and infrared spectra; and 2A2, seen in neither.", "Only a few kinds of bond are examined in naming a mode's motion, so it may also stretch others.", "The lines are at their harmonic, transverse frequencies. Stability away from Γ wasn't calculated. Intensities are areas, averaged over directions and for a mole of the formula as it's written. A relative one has the largest as 100, and is null where symmetry forbids the line. Brackets give the direction of the field that is absorbed. Only the main shares of the kinetic energy are given.", "The values leave out spin–orbit coupling."], "caution": "The crystal's structure or ground state is in some doubt; see the notes after the results.", "values": {"infrared_active_lines": 14, "strongest_line_cm-1": 239, "its_intensity_km_per_mol": 790, "total_intensity_km_per_mol": 2240, "highest_polar_longitudinal_frequency_cm-1": 276, "lines": [{"frequency_cm-1": 91, "symmetry": "E (⊥ c)", "relative_intensity": 0, "raman_active": true, "kinetic_energy": "Pt 66%, Sb 34%"}, {"frequency_cm-1": 93, "symmetry": "E (⊥ c)", "relative_intensity": 1, "raman_active": true, "kinetic_energy": "Pt 77%, Sb 23%"}, {"frequency_cm-1": 102, "symmetry": "A1", "relative_intensity": null, "raman_active": true, "kinetic_energy": "Pt 52%, Sb 48%"}, {"frequency_cm-1": 102, "symmetry": "A2", "relative_intensity": null, "raman_active": false, "kinetic_energy": "Pt 75%, Sb 25%"}, {"frequency_cm-1": 114, "symmetry": "B1", "relative_intensity": null, "raman_active": true, "kinetic_energy": "Pt 99%"}, {"frequency_cm-1": 129, "symmetry": "E (⊥ c)", "relative_intensity": 1, "raman_active": true, "kinetic_energy": "Sb 83%", "motion": "stretches Pt–Sb"}, {"frequency_cm-1": 129, "symmetry": "B2 (∥ c)", "relative_intensity": 1, "raman_active": true, "kinetic_energy": "Pt 67%, Sb 30%"}, {"frequency_cm-1": 140, "symmetry": "A1", "relative_intensity": null, "raman_active": true, "kinetic_energy": "Pt 100%"}, {"frequency_cm-1": 148, "symmetry": "B2 (∥ c)", "relative_intensity": 3, "raman_active": true, "kinetic_energy": "Sb 56%, Pt 30%"}, {"frequency_cm-1": 156, "symmetry": "E (⊥ c)", "relative_intensity": 4, "raman_active": true, "kinetic_energy": "Sb 65%, Pt 23%", "motion": "stretches Pt–Sb"}, {"frequency_cm-1": 171, "symmetry": "E (⊥ c)", "relative_intensity": 8, "raman_active": true, "kinetic_energy": "Sb 64%, Pt 18%, Ti 17%", "motion": "stretches Pt–Sb"}, {"frequency_cm-1": 177, "symmetry": "B2 (∥ c)", "relative_intensity": 29, "raman_active": true, "kinetic_energy": "Sb 61%, Pt 38%", "motion": "stretches Pt–Sb"}, {"frequency_cm-1": 181, "symmetry": "A1", "relative_intensity": null, "raman_active": true, "kinetic_energy": "Sb 52%, Pt 48%", "motion": "stretches Pt–Sb"}, {"frequency_cm-1": 183, "symmetry": "A2", "relative_intensity": null, "raman_active": false, "kinetic_energy": "Sb 75%, Pt 25%", "motion": "stretches Pt–Sb"}, {"frequency_cm-1": 188, "symmetry": "E (⊥ c)", "relative_intensity": 61, "raman_active": true, "kinetic_energy": "Sb 59%, Pt 36%", "motion": "stretches Pt–Sb"}, {"frequency_cm-1": 239, "symmetry": "E (⊥ c)", "relative_intensity": 100, "raman_active": true, "kinetic_energy": "Ti 84%"}, {"frequency_cm-1": 240, "symmetry": "B2 (∥ c)", "relative_intensity": 62, "raman_active": true, "kinetic_energy": "Ti 86%"}, {"frequency_cm-1": 254, "symmetry": "B1", "relative_intensity": null, "raman_active": true, "kinetic_energy": "Ti 99%"}, {"frequency_cm-1": 264, "symmetry": "E (⊥ c)", "relative_intensity": 3, "raman_active": true, "kinetic_energy": "Ti 79%, Sb 16%"}, {"frequency_cm-1": 268, "symmetry": "B2 (∥ c)", "relative_intensity": 0, "raman_active": true, "kinetic_energy": "Ti 85%"}, {"frequency_cm-1": 274, "symmetry": "E (⊥ c)", "relative_intensity": 10, "raman_active": true, "kinetic_energy": "Ti 83%"}]}, "structure": {"cell": {"a": 6.207, "c": 12.18}, "sites": [["Ti", "2a", 0, 0, 0], ["Ti", "4d", 0, 0.5, 0.25], ["Pt", "8i", 0.2319, 0.2319, 0.1309], ["Sb", "4c", 0, 0.5, 0], ["Sb", "4e", 0, 0, 0.2684]], "relaxed_in": "r²SCAN", "starting_structure": "a calculated one from the Open Quantum Materials Database"}, "ground_state": {"method": "r²SCAN", "program": "dft", "energy_above_hull_meV_per_atom": 0, "magnetic_order": "none"}, "notes_on_the_results": {"notes": ["The Born charges, as means over directions and each element's atoms, are 2.49 for Ti, −3.60 for Pt and 1.73 for Sb. A line's dipole needn't follow from the mean Born charges, since their principal values run from 1.36 to 2.08 for Sb.", "The remaining notes are on the crystal's structure and ground state.", "Without spin–orbit coupling, a narrow gap in r²SCAN of a compound of Sb, Te, Hg or Tl can be too wide as well as too narrow."]}, "run_times": {"this_property": ["r²SCAN DFPT Γ-point phonons, permittivity and Born charges with their ground state (11 atoms, 5×5×5 k-mesh, further k-points of its own for the field's response): 80 s on 16 vCPUs (Intel Xeon)."]}}